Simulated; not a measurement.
{"series": "Loss of NMe2 from Hf(NMe2)2Z2 as a radical, in the gas", "what_changes": "the ligand Z, which stays", "about": "These values are gathered from the members' own records, and the series may have further members that aren't given here. A pair of members is compared in the methods that have both. The methods disagree on it if two put it in opposite orders, each by more than any stated margin, and it's otherwise too close to tell if one is within that margin. Signs are counted likewise. A percentage is null where the mean size is within the margin. Agreement between methods doesn't show that they're right.", "quantities": [{"quantity": "the reaction's enthalpy at 298 K, in kJ/mol", "methods_and_checks": ["Single points, in Gaussian bases, on PBE0-D3(BJ) structures, with shared vibrational and spin–orbit terms. CCSD(T) is in a triple-zeta basis, with MP2's correction to quadruple zeta. A member may never have been made. The check that follows covers only the members that are marked as within it. On 30 measured transition metals' bond enthalpies (nearly all to F, Cl or methyl, and none of them to Zr or Hf), ωB97M-V is off by a mean of 18 kJ/mol (4.8%), and passes the marks that were set beforehand."], "members": [{"member": "HfCp2(NMe2)2 (Z = Cp)", "ωB97M-V": 311.3, "PBE0-D3(BJ)": 293.0, "r²SCAN-D4": 285.9, "ωB97M(2)": 318.7}, {"member": "HfCl2(NMe2)2 (Z = Cl)", "ωB97M-V": 396.1, "PBE0-D3(BJ)": 382.5, "r²SCAN-D4": 374.1, "ωB97M(2)": 404.7, "CCSD(T)": 404.7}, {"member": "Hf(NH2)2(NMe2)2 (Z = NH2, amido)", "ωB97M-V": 388.7, "PBE0-D3(BJ)": 368.6, "r²SCAN-D4": 359.6, "ωB97M(2)": 394.1, "CCSD(T)": 393.2}, {"member": "Hf(NMe2)2(OH)2 (Z = OH, hydroxo)", "ωB97M-V": 376.2, "PBE0-D3(BJ)": 358.1, "r²SCAN-D4": 347.9, "ωB97M(2)": 379.5, "CCSD(T)": 380.6}, {"member": "Hf(NMe2)2(OiPr)2 (Z = OiPr, isopropoxo)", "ωB97M-V": 380.9, "PBE0-D3(BJ)": 362.7, "r²SCAN-D4": 351.9, "ωB97M(2)": 383.0, "CCSD(T)": 383.9}], "agreement": {"margin": 4.0, "all methods": {"on_each_member's_sign": {"agree": 5, "disagree": 0}, "on_each_pair's_order": {"agree": 9, "disagree": 0, "too_close_to_tell": 1}}, "PBE0-D3(BJ) against ωB97M-V": {"on_each_member's_sign": {"agree": 5, "disagree": 0}, "on_each_pair's_order": {"agree": 10, "disagree": 0}, "mean_difference": -17.7, "mean_absolute_difference_as_percent_of_the_mean_size": 4.8, "mean_absolute_difference_in_changes_between_members_as_percent_of_their_mean_size": 7.2}, "r²SCAN-D4 against ωB97M-V": {"on_each_member's_sign": {"agree": 5, "disagree": 0}, "on_each_pair's_order": {"agree": 9, "disagree": 0, "too_close_to_tell": 1}, "mean_difference": -26.8, "mean_absolute_difference_as_percent_of_the_mean_size": 7.2, "mean_absolute_difference_in_changes_between_members_as_percent_of_their_mean_size": 9.8}, "ωB97M(2) against ωB97M-V": {"on_each_member's_sign": {"agree": 5, "disagree": 0}, "on_each_pair's_order": {"agree": 9, "disagree": 0, "too_close_to_tell": 1}, "mean_difference": 5.36, "mean_absolute_difference_as_percent_of_the_mean_size": 1.4, "mean_absolute_difference_in_changes_between_members_as_percent_of_their_mean_size": 9.4}, "CCSD(T) against ωB97M-V": {"on_each_member's_sign": {"agree": 4, "disagree": 0}, "on_each_pair's_order": {"agree": 5, "disagree": 0, "too_close_to_tell": 1}, "mean_difference": 5.12, "mean_absolute_difference_as_percent_of_the_mean_size": 1.3, "mean_absolute_difference_in_changes_between_members_as_percent_of_their_mean_size": 25.0}}}, {"quantity": "the length of the bond that breaks, in Å", "methods_and_checks": ["Relaxed in PBE0-D3(BJ), in the DFT code. On 33 measured gas-phase bond lengths, PBE0-D3(BJ) is off by a mean of 0.009 Å (0.5%), and passes the marks that were set beforehand."], "members": [{"member": "HfCp2(NMe2)2 (Z = Cp)", "PBE0-D3(BJ)": 2.074}, {"member": "HfCl2(NMe2)2 (Z = Cl)", "PBE0-D3(BJ)": 1.991}, {"member": "Hf(NH2)2(NMe2)2 (Z = NH2, amido)", "PBE0-D3(BJ)": 2.031}, {"member": "Hf(NMe2)2(OH)2 (Z = OH, hydroxo)", "PBE0-D3(BJ)": 2.031}, {"member": "Hf(NMe2)2(OiPr)2 (Z = OiPr, isopropoxo)", "PBE0-D3(BJ)": 2.037}]}]}